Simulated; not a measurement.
{"material": "amorphous MgO on InGaSb₂", "family": "amorphous insulators on silicon, germanium and other cubic channels", "design": {"channel": "InGaSb2", "host": "Mg", "guest": null, "share": 0.5, "nitrogen": 0}, "what": "one periodic stack of amorphous MgO and InGaSb₂(001), with two interfaces", "formula": "Ga24In24Mg107O119Sb40", "method": "A stack is periodic, with two abrupt interfaces on InGaSb₂(001), and has no native oxide, interlayer, hydrogen or fixed charge. Both of the channel's faces end in Ga and In. The insulator has just enough extra anions to take the electrons of the faces' cut bonds. The channel is an unstrained, ordered cell of eight atoms, and not a random alloy. The insulator was melted and quenched between the faces by the learned potential PET-MAD, with every mass set to 25 u, under restraints that keep the channel whole, its back bonds free of anions, the anions apart and the film unpolarised. Then r²SCAN relaxed it for up to about eight steps at one k-point, with the channel's inner planes held, and lined up the two sides by the potentials at their atoms. The insulator's edges are medians over 6 cells of the glass alone, which PET-MAD quenched and r²SCAN relaxed. They are from PBE0 with 1/ε∞ of exact exchange, in one snapshot of PET-MAD's zero-point and 300 K vibrations. The channel's edges are HSE06's at r²SCAN's lattice, with the valence edge raised as spin–orbit coupling raises r²SCAN's. The code is our DFT code, but for the channel's lattice and spin–orbit shift and the glass's ε∞, which are VASP's.", "check_against_measurements": {"summary": "This method failed its check, against internal photoemission from one group on 12 channels and photoemission from seven groups on silicon. Between channels, a change in the insulator's conduction edge over the channel's valence edge was 0.68 eV off (root mean square), where 0.5 was allowed and predicting no change gives 0.70. A change of insulator was 0.69 eV off for electrons, against 0.64, and 0.87 for holes, against 0.92. Without silica, both were about twice as far off as predicting no change. Against internal photoemission, the conduction edges of insulators other than silica lay 0.5 eV too low on silicon, on average, and 0.5 eV too high on germanium. Barriers for holes were 0.7 eV too high on average, and Al₂O₃'s and HfO₂'s on silicon 0.9 to 2.3 eV too high. Nine of the alloy channels weren't compared, SiGe among them. The channel's gap, which the barrier for electrons subtracts, is unchecked, as are the density, the permittivity and the bonds.", "properties": {}}, "caveats": ["The potential feels no long-range field, and it sets where the ions near the interface end up, and so the interface's dipole. Melting eight pairs again in r²SCAN moved their mean barriers by up to 0.7 eV, and the standard errors leave that out.", "A stack has a gap if r²SCAN gives it over 0.3 eV at its one k-point. The others are averaged in, and the mean is unsound if they are the majority.", "By our own rule, a cell is partly crystallised if its cations' strongest Bragg peak is over half a perfect crystal's. Glassy ones have 0.15 to 0.4 of it, and some lie between.", "The hybrid's gaps of these glasses can miss those of real films by about 2 eV either way. Silica's is 9.9 eV against a measured 8.9 (Afanas'ev and Stesmans, 2000)."], "caution": "Some of these results are doubtful; see the notes after them.", "this_stack": {"electron_barrier_ev": 2.199, "hole_barrier_ev": 3.341, "r2scan_gap_at_one_k_point_ev": 0.907}, "mean_of_all_stacks": {"electron_barrier_ev": 2.427, "hole_barrier_ev": 3.113, "percent_with_a_gap": 90.0}, "partly_crystallised": false, "strongest_bragg_peak_of_the_cations": 0.138, "mean_atom_of_the_channel_faces": {"bonds_to_insulator_anions": 2.062, "bonds_to_insulator_cations": 0.625, "bonds_along_the_face": 0.0, "share_with_under_four_bonds": 0.0}, "largest_force_left_ev_angstrom": 0.12, "quench_ps": 14.7, "structure_from_learned_potential": {"lattice_angstrom": [[12.697, 0.0, 0.0], [0.0, 12.697, 0.0], [0.0, 0.0, 34.592]], "sites_fractional": [["Ga", 0.001, 0.9773, 0.4618], ["In", 0.2835, 0.2917, 0.447], ["Ga", 0.0066, 0.4693, 0.488], ["In", 0.2708, 0.795, 0.4574], ["Ga", 0.4847, 0.9928, 0.4533], ["In", 0.7778, 0.2914, 0.4608], ["Ga", 0.4902, 0.4852, 0.46], ["In", 0.7763, 0.7757, 0.4545], ["Sb", 0.1069, 0.3985, 0.4182], ["Sb", 0.3973, 0.1376, 0.4081], ["Sb", 0.1151, 0.8764, 0.4081], ["Sb", 0.3896, 0.6368, 0.4171], ["Sb", 0.6246, 0.3857, 0.4125], ["Sb", 0.892, 0.1288, 0.4209], ["Sb", 0.6185, 0.8806, 0.4102], ["Sb", 0.8976, 0.6204, 0.4181], ["Ga", 0.0051, 0.2548, 0.3708], ["In", 0.2561, 0.0078, 0.3663], ["Ga", 0.9931, 0.7429, 0.3666], ["In", 0.2517, 0.5091, 0.3698], ["Ga", 0.5128, 0.2594, 0.3647], ["In", 0.7579, 0.0107, 0.3685], ["Ga", 0.5034, 0.7524, 0.3665], ["In", 0.7606, 0.5144, 0.3677], ["Sb", 0.1164, 0.125, 0.3212], ["Sb", 0.3836, 0.375, 0.3212], ["Sb", 0.1164, 0.625, 0.3212], ["Sb", 0.3836, 0.875, 0.3212], ["Sb", 0.6164, 0.125, 0.3212], ["Sb", 0.8836, 0.375, 0.3212], ["Sb", 0.6164, 0.625, 0.3212], ["Sb", 0.8836, 0.875, 0.3212], ["Ga", 0.0, 0.0, 0.2753], ["In", 0.25, 0.25, 0.2753], ["Ga", 0.0, 0.5, 0.2753], ["In", 0.25, 0.75, 0.2753], ["Ga", 0.5, 0.0, 0.2753], ["In", 0.75, 0.25, 0.2753], ["Ga", 0.5, 0.5, 0.2753], ["In", 0.75, 0.75, 0.2753], ["Sb", 0.1164, 0.375, 0.2294], ["Sb", 0.3836, 0.125, 0.2294], ["Sb", 0.1164, 0.875, 0.2294], ["Sb", 0.3836, 0.625, 0.2294], ["Sb", 0.6164, 0.375, 0.2294], ["Sb", 0.8836, 0.125, 0.2294], ["Sb", 0.6164, 0.875, 0.2294], ["Sb", 0.8836, 0.625, 0.2294], ["Ga", 0.0, 0.25, 0.1835], ["In", 0.25, 0.0, 0.1835], ["Ga", 0.0, 0.75, 0.1835], ["In", 0.25, 0.5, 0.1835], ["Ga", 0.5, 0.25, 0.1835], ["In", 0.75, 0.0, 0.1835], ["Ga", 0.5, 0.75, 0.1835], ["In", 0.75, 0.5, 0.1835], ["Sb", 0.1164, 0.125, 0.1377], ["Sb", 0.3836, 0.375, 0.1377], ["Sb", 0.1164, 0.625, 0.1377], ["Sb", 0.3836, 0.875, 0.1377], ["Sb", 0.6164, 0.125, 0.1377], ["Sb", 0.8836, 0.375, 0.1377], ["Sb", 0.6164, 0.625, 0.1377], ["Sb", 0.8836, 0.875, 0.1377], ["Ga", 0.9998, 0.9999, 0.0902], ["In", 0.2506, 0.248, 0.0913], ["Ga", 0.0023, 0.4952, 0.0932], ["In", 0.2448, 0.7604, 0.0903], ["Ga", 0.5097, 0.9889, 0.0926], ["In", 0.7513, 0.2476, 0.0914], ["Ga", 0.4987, 0.502, 0.0921], ["In", 0.7506, 0.7514, 0.091], ["Sb", 0.1017, 0.3617, 0.0447], ["Sb", 0.403, 0.1301, 0.052], ["Sb", 0.1347, 0.9027, 0.0415], ["Sb", 0.3733, 0.6209, 0.0453], ["Sb", 0.6237, 0.3854, 0.0478], ["Sb", 0.8687, 0.1109, 0.0433], ["Sb", 0.6087, 0.8563, 0.0416], ["Sb", 0.8983, 0.6293, 0.0481], ["Ga", 0.9672, 0.2503, 0.9984], ["In", 0.2921, 0.031, 0.995], ["Ga", 0.0341, 0.7509, 0.0052], ["In", 0.2039, 0.5214, 0.0055], ["Ga", 0.5191, 0.2504, 0.0041], ["In", 0.6987, 0.0204, 0.9968], ["Ga", 0.5061, 0.6966, 0.9926], ["In", 0.786, 0.477, 0.0048], ["Mg", 0.9754, 0.8854, 0.7011], ["O", 0.7304, 0.4414, 0.566], ["O", 0.523, 0.9319, 0.5737], ["O", 0.7263, 0.192, 0.9093], ["O", 0.5987, 0.145, 0.9835], ["O", 0.4733, 0.1074, 0.8884], ["O", 0.8489, 0.6235, 0.6008], ["O", 0.2865, 0.915, 0.7808], ["Mg", 0.4183, 0.9419, 0.53], ["O", 0.8874, 0.391, 0.4911], ["O", 0.8397, 0.9651, 0.7089], ["Mg", 0.0097, 0.2409, 0.6009], ["O", 0.9506, 0.7883, 0.964], ["O", 0.9769, 0.4852, 0.7411], ["O", 0.4906, 0.1138, 0.8022], ["Mg", 0.3826, 0.5495, 0.7994], ["Mg", 0.772, 0.8098, 0.6906], ["O", 0.1515, 0.3418, 0.7789], ["Mg", 0.5445, 0.804, 0.7477], ["Mg", 0.0584, 0.1298, 0.7069], ["O", 0.9851, 0.8066, 0.5588], ["O", 0.3046, 0.7514, 0.5929], ["Mg", 0.6557, 0.1708, 0.6442], ["O", 0.525, 0.573, 0.9611], ["Mg", 0.4068, 0.2107, 0.6698], ["Mg", 0.7792, 0.4847, 0.6164], ["O", 0.0337, 0.626, 0.6771], ["O", 0.421, 0.5149, 0.745], ["Mg", 0.5626, 0.6911, 0.5159], ["O", 0.5277, 0.7758, 0.9497], ["O", 0.2828, 0.6301, 0.669], ["Mg", 0.5233, 0.0635, 0.6009], ["O", 0.5327, 0.5019, 0.8189], ["O", 0.0342, 0.0051, 0.676], ["Mg", 0.9893, 0.6229, 0.8616], ["O", 0.5434, 0.0205, 0.5016], ["Mg", 0.3249, 0.8909, 0.7236], ["O", 0.3146, 0.2656, 0.8915], ["Mg", 0.2935, 0.4703, 0.6694], ["Mg", 0.6294, 0.8621, 0.9211], ["O", 0.0946, 0.9863, 0.503], ["Mg", 0.2213, 0.0152, 0.8334], ["Mg", 0.3275, 0.3118, 0.9472], ["Mg", 0.241, 0.0436, 0.4912], ["Mg", 0.6359, 0.648, 0.927], ["O", 0.7738, 0.1579, 0.6805], ["Mg", 0.8292, 0.7048, 0.9613], ["O", 0.7093, 0.263, 0.5152], ["O", 0.9888, 0.2159, 0.6618], ["O", 0.0804, 0.3702, 0.6169], ["O", 0.2891, 0.459, 0.6156], ["O", 0.4021, 0.3208, 0.8185], ["O", 0.1289, 0.173, 0.5716], ["O", 0.5265, 0.54, 0.5084], ["O", 0.6231, 0.011, 0.646], ["Mg", 0.1705, 0.9859, 0.6525], ["O", 0.2932, 0.0294, 0.5458], ["Mg", 0.9581, 0.0304, 0.8351], ["Mg", 0.8509, 0.0721, 0.7524], ["Mg", 0.1357, 0.0227, 0.5578], ["Mg", 0.1593, 0.7101, 0.9316], ["Mg", 0.092, 0.8284, 0.8541], ["O", 0.6635, 0.4398, 0.893], ["O", 0.4105, 0.7704, 0.7247], ["Mg", 0.3564, 0.3942, 0.8643], ["Mg", 0.3708, 0.5675, 0.9381], ["O", 0.4035, 0.0258, 0.7273], ["Mg", 0.901, 0.6648, 0.6521], ["Mg", 0.5699, 0.8724, 0.6635], ["O", 0.9189, 0.0052, 0.8913], ["Mg", 0.7687, 0.049, 0.8925], ["O", 0.2166, 0.1908, 0.4863], ["Mg", 0.9538, 0.6334, 0.7266], ["Mg", 0.3172, 0.8075, 0.8204], ["O", 0.6936, 0.321, 0.6361], ["O", 0.0833, 0.9498, 0.8204], ["O", 0.6714, 0.2889, 0.8217], ["O", 0.6569, 0.5319, 0.6567], ["Mg", 0.3882, 0.3442, 0.6051], ["Mg", 0.1312, 0.4662, 0.7402], ["O", 0.9434, 0.7777, 0.8608], ["O", 0.9647, 0.1814, 0.7501], ["Mg", 0.1011, 0.6747, 0.784], ["O", 0.1077, 0.422, 0.5257], ["Mg", 0.1326, 0.9283, 0.7669], ["Mg", 0.1398, 0.2818, 0.659], ["O", 0.6821, 0.9961, 0.9364], ["Mg", 0.6529, 0.3068, 0.5782], ["Mg", 0.7062, 0.9323, 0.8036], ["O", 0.1206, 0.9288, 0.6021], ["O", 0.3082, 0.9117, 0.863], ["O", 0.5919, 0.6596, 0.5781], ["O", 0.7509, 0.7682, 0.9204], ["O", 0.0691, 0.8057, 0.7381], ["Mg", 0.2604, 0.6046, 0.6058], ["Mg", 0.3444, 0.6354, 0.7233], ["O", 0.1975, 0.6123, 0.7449], ["O", 0.1068, 0.8437, 0.91], ["O", 0.3519, 0.9384, 0.4734], ["O", 0.4333, 0.484, 0.8983], ["Mg", 0.0297, 0.1067, 0.9066], ["O", 0.8805, 0.4551, 0.6573], ["Mg", 0.6495, 0.1243, 0.5208], ["O", 0.1154, 0.6298, 0.5837], ["Mg", 0.1412, 0.458, 0.9103], ["O", 0.4808, 0.7677, 0.6415], ["O", 0.5421, 0.8954, 0.7972], ["O", 0.5539, 0.1926, 0.6912], ["Mg", 0.686, 0.5302, 0.8422], ["Mg", 0.7479, 0.3698, 0.7799], ["O", 0.4278, 0.3734, 0.6669], ["O", 0.1813, 0.7354, 0.8265], ["O", 0.1058, 0.3607, 0.87], ["O", 0.048, 0.5541, 0.8165], ["O", 0.6012, 0.6834, 0.7714], ["O", 0.111, 0.6003, 0.8963], ["O", 0.0236, 0.1712, 0.8438], ["Mg", 0.5698, 0.4104, 0.6434], ["Mg", 0.0331, 0.7724, 0.5038], ["O", 0.6443, 0.1506, 0.5825], ["O", 0.917, 0.685, 0.7789], ["O", 0.3696, 0.2434, 0.7346], ["O", 0.6401, 0.8775, 0.7136], ["Mg", 0.1527, 0.7093, 0.6974], ["Mg", 0.8283, 0.3488, 0.54], ["Mg", 0.3342, 0.7691, 0.6514], ["Mg", 0.8061, 0.115, 0.5722], ["O", 0.3866, 0.394, 0.477], ["Mg", 0.9368, 0.3353, 0.749], ["O", 0.334, 0.9554, 0.9436], ["O", 0.8094, 0.658, 0.7071], ["Mg", 0.9694, 0.8963, 0.6126], ["O", 0.1497, 0.0777, 0.7494], ["Mg", 0.2477, 0.637, 0.8628], ["O", 0.2946, 0.3166, 0.5576], ["O", 0.7443, 0.7878, 0.8168], ["O", 0.2362, 0.8622, 0.6788], ["Mg", 0.2936, 0.2797, 0.7829], ["Mg", 0.6457, 0.1438, 0.8082], ["Mg", 0.8964, 0.0735, 0.6626], ["O", 0.478, 0.3214, 0.9603], ["O", 0.445, 0.7819, 0.5273], ["Mg", 0.9092, 0.5202, 0.795], ["Mg", 0.5971, 0.5112, 0.5582], ["O", 0.7547, 0.8551, 0.5693], ["O", 0.277, 0.502, 0.8373], ["O", 0.6243, 0.6541, 0.8696], ["O", 0.4115, 0.1783, 0.6134], ["O", 0.1902, 0.7445, 0.512], ["Mg", 0.8089, 0.4852, 0.9068], ["Mg", 0.9619, 0.3159, 0.8499], ["O", 0.2888, 0.1732, 0.9658], ["O", 0.2948, 0.5565, 0.5452], ["Mg", 0.7362, 0.9269, 0.617], ["Mg", 0.4884, 0.5871, 0.863], ["Mg", 0.4556, 0.3731, 0.7235], ["Mg", 0.1493, 0.7884, 0.5789], ["O", 0.311, 0.6958, 0.9142], ["Mg", 0.3236, 0.7029, 0.5377], ["O", 0.5908, 0.3637, 0.7515], ["Mg", 0.2957, 0.1639, 0.574], ["Mg", 0.3336, 0.1127, 0.9163], ["O", 0.5199, 0.3997, 0.5854], ["O", 0.7411, 0.5235, 0.7863], ["Mg", 0.5312, 0.9933, 0.8539], ["O", 0.8614, 0.9722, 0.7963], ["Mg", 0.1778, 0.2218, 0.866], ["O", 0.0045, 0.6091, 0.51], ["Mg", 0.755, 0.6762, 0.7715], ["O", 0.8392, 0.5766, 0.863], ["Mg", 0.2191, 0.9391, 0.9084], ["O", 0.1342, 0.6594, 0.9844], ["Mg", 0.2781, 0.1179, 0.7243], ["Mg", 0.4765, 0.7865, 0.5853], ["Mg", 0.8437, 0.2993, 0.6647], ["Mg", 0.1513, 0.5831, 0.5286], ["O", 0.2513, 0.1615, 0.8189], ["Mg", 0.4071, 0.8298, 0.9105], ["O", 0.9811, 0.1911, 0.9498], ["Mg", 0.1601, 0.2711, 0.527], ["O", 0.4061, 0.6842, 0.8306], ["Mg", 0.5937, 0.6635, 0.6398], ["Mg", 0.5799, 0.535, 0.7652], ["O", 0.2541, 0.4574, 0.9506], ["Mg", 0.3778, 0.4343, 0.5312], ["O", 0.767, 0.5673, 0.9534], ["Mg", 0.781, 0.7225, 0.8668], ["O", 0.6813, 0.0345, 0.8454], ["Mg", 0.7353, 0.7197, 0.5881], ["O", 0.6929, 0.7858, 0.6414], ["Mg", 0.7227, 0.3075, 0.8733], ["Mg", 0.0365, 0.4743, 0.6591], ["O", 0.7666, 0.0262, 0.5273], ["Mg", 0.6915, 0.025, 0.7032], ["Mg", 0.4251, 0.985, 0.7818], ["Mg", 0.9674, 0.6476, 0.5669], ["Mg", 0.8964, 0.8195, 0.8062], ["Mg", 0.5689, 0.7622, 0.8287], ["O", 0.223, 0.15, 0.6726], ["O", 0.9109, 0.816, 0.6564], ["O", 0.6887, 0.1134, 0.7543], ["Mg", 0.0899, 0.1848, 0.7876], ["Mg", 0.6823, 0.2478, 0.7179], ["Mg", 0.548, 0.4328, 0.9311], ["Mg", 0.6468, 0.9112, 0.533], ["Mg", 0.4023, 0.1843, 0.8442], ["O", 0.9155, 0.8632, 0.4815], ["O", 0.893, 0.3631, 0.8027], ["O", 0.8653, 0.0153, 0.6108], ["O", 0.8666, 0.3509, 0.8911], ["O", 0.1633, 0.4088, 0.6898], ["O", 0.8634, 0.3475, 0.9814], ["O", 0.5334, 0.8579, 0.8779], ["O", 0.6791, 0.7785, 0.5018], ["Mg", 0.8477, 0.2593, 0.9344], ["Mg", 0.1425, 0.4406, 0.8234], ["Mg", 0.7781, 0.5005, 0.6975], ["Mg", 0.8616, 0.9006, 0.5344], ["O", 0.795, 0.353, 0.7231], ["O", 0.1801, 0.0809, 0.8932], ["Mg", 0.5907, 0.1312, 0.9268], ["Mg", 0.181, 0.4196, 0.5797], ["Mg", 0.5411, 0.3544, 0.8061], ["Mg", 0.9504, 0.8597, 0.9127], ["Mg", 0.4976, 0.1454, 0.7418], ["O", 0.8746, 0.2488, 0.578]]}, "structure_after_r2scan": {"lattice_angstrom": [[12.697, 0.0, 0.0], [0.0, 12.697, 0.0], [0.0, 0.0, 34.592]], "sites_fractional": [["Ga", 0.9964, 0.9652, 0.4616], ["In", 0.2789, 0.281, 0.4483], ["Ga", 0.002, 0.4532, 0.4877], ["In", 0.2694, 0.7823, 0.4584], ["Ga", 0.4794, 0.9853, 0.4524], ["In", 0.7715, 0.2782, 0.4595], ["Ga", 0.4835, 0.475, 0.46], ["In", 0.7702, 0.7699, 0.4535], ["Sb", 0.1075, 0.3909, 0.4182], ["Sb", 0.3964, 0.1344, 0.4078], ["Sb", 0.1154, 0.8687, 0.4085], ["Sb", 0.3899, 0.6302, 0.4167], ["Sb", 0.6223, 0.3812, 0.4126], ["Sb", 0.8923, 0.1224, 0.4202], ["Sb", 0.6151, 0.8768, 0.4096], ["Sb", 0.8966, 0.62, 0.4173], ["Ga", 0.004, 0.2522, 0.3705], ["In", 0.253, 0.0048, 0.3671], ["Ga", 0.992, 0.7417, 0.366], ["In", 0.2491, 0.5053, 0.3698], ["Ga", 0.5118, 0.2581, 0.3644], ["In", 0.7557, 0.0081, 0.3686], ["Ga", 0.5013, 0.7494, 0.3661], ["In", 0.7584, 0.5119, 0.3681], ["Sb", 0.1164, 0.125, 0.3212], ["Sb", 0.3836, 0.375, 0.3212], ["Sb", 0.1164, 0.625, 0.3212], ["Sb", 0.3836, 0.875, 0.3212], ["Sb", 0.6164, 0.125, 0.3212], ["Sb", 0.8836, 0.375, 0.3212], ["Sb", 0.6164, 0.625, 0.3212], ["Sb", 0.8836, 0.875, 0.3212], ["Ga", 0.0, 0.0, 0.2753], ["In", 0.25, 0.25, 0.2753], ["Ga", 0.0, 0.5, 0.2753], ["In", 0.25, 0.75, 0.2753], ["Ga", 0.5, 0.0, 0.2753], ["In", 0.75, 0.25, 0.2753], ["Ga", 0.5, 0.5, 0.2753], ["In", 0.75, 0.75, 0.2753], ["Sb", 0.1164, 0.375, 0.2294], ["Sb", 0.3836, 0.125, 0.2294], ["Sb", 0.1164, 0.875, 0.2294], ["Sb", 0.3836, 0.625, 0.2294], ["Sb", 0.6164, 0.375, 0.2294], ["Sb", 0.8836, 0.125, 0.2294], ["Sb", 0.6164, 0.875, 0.2294], ["Sb", 0.8836, 0.625, 0.2294], ["Ga", 0.0, 0.25, 0.1835], ["In", 0.25, 0.0, 0.1835], ["Ga", 0.0, 0.75, 0.1835], ["In", 0.25, 0.5, 0.1835], ["Ga", 0.5, 0.25, 0.1835], ["In", 0.75, 0.0, 0.1835], ["Ga", 0.5, 0.75, 0.1835], ["In", 0.75, 0.5, 0.1835], ["Sb", 0.1164, 0.125, 0.1377], ["Sb", 0.3836, 0.375, 0.1377], ["Sb", 0.1164, 0.625, 0.1377], ["Sb", 0.3836, 0.875, 0.1377], ["Sb", 0.6164, 0.125, 0.1377], ["Sb", 0.8836, 0.375, 0.1377], ["Sb", 0.6164, 0.625, 0.1377], ["Sb", 0.8836, 0.875, 0.1377], ["Ga", 0.0004, 0.9976, 0.09], ["In", 0.253, 0.2447, 0.0912], ["Ga", 0.0043, 0.4919, 0.0935], ["In", 0.2462, 0.7585, 0.0897], ["Ga", 0.5092, 0.9881, 0.0924], ["In", 0.7524, 0.2455, 0.0911], ["Ga", 0.4988, 0.5008, 0.0921], ["In", 0.7504, 0.7509, 0.0905], ["Sb", 0.0992, 0.3536, 0.0449], ["Sb", 0.4001, 0.1229, 0.0504], ["Sb", 0.1286, 0.8939, 0.0402], ["Sb", 0.3686, 0.6127, 0.0447], ["Sb", 0.6204, 0.38, 0.0474], ["Sb", 0.8662, 0.1042, 0.043], ["Sb", 0.603, 0.8494, 0.041], ["Sb", 0.8938, 0.6209, 0.0486], ["Ga", 0.9638, 0.2421, 0.9977], ["In", 0.284, 0.0175, 0.9955], ["Ga", 0.0253, 0.7387, 0.0049], ["In", 0.2002, 0.5118, 0.005], ["Ga", 0.5182, 0.2418, 0.004], ["In", 0.6963, 0.0107, 0.9962], ["Ga", 0.4983, 0.6848, 0.9912], ["In", 0.7836, 0.4677, 0.0045], ["Mg", 0.9716, 0.8694, 0.701], ["O", 0.7244, 0.4253, 0.5653], ["O", 0.5181, 0.9167, 0.5719], ["O", 0.7205, 0.1773, 0.9091], ["O", 0.6001, 0.138, 0.9836], ["O", 0.4673, 0.0919, 0.8889], ["O", 0.844, 0.607, 0.6002], ["O", 0.281, 0.896, 0.7809], ["Mg", 0.4135, 0.9284, 0.5284], ["O", 0.8824, 0.3756, 0.4895], ["O", 0.8346, 0.9487, 0.7086], ["Mg", 0.0036, 0.2258, 0.6008], ["O", 0.9399, 0.7764, 0.9643], ["O", 0.9708, 0.4664, 0.7403], ["O", 0.4847, 0.0952, 0.8031], ["Mg", 0.3756, 0.5322, 0.799], ["Mg", 0.7675, 0.7936, 0.6897], ["O", 0.1454, 0.3234, 0.779], ["Mg", 0.5385, 0.7879, 0.7462], ["Mg", 0.0536, 0.1118, 0.7064], ["O", 0.9817, 0.7911, 0.5577], ["O", 0.2998, 0.7347, 0.5926], ["Mg", 0.6489, 0.155, 0.6439], ["O", 0.5184, 0.5603, 0.9606], ["Mg", 0.4022, 0.1925, 0.6699], ["Mg", 0.7738, 0.4677, 0.6157], ["O", 0.0279, 0.608, 0.6767], ["O", 0.4139, 0.4977, 0.7444], ["Mg", 0.556, 0.6781, 0.5157], ["O", 0.5183, 0.7629, 0.9482], ["O", 0.2769, 0.6132, 0.6689], ["Mg", 0.5187, 0.047, 0.5999], ["O", 0.5254, 0.4854, 0.8183], ["O", 0.0282, 0.9885, 0.6743], ["Mg", 0.9819, 0.6063, 0.8612], ["O", 0.5387, 0.0078, 0.5005], ["Mg", 0.3178, 0.874, 0.7235], ["O", 0.3077, 0.2493, 0.8917], ["Mg", 0.2878, 0.4532, 0.6697], ["Mg", 0.6201, 0.8491, 0.9201], ["O", 0.089, 0.9743, 0.5027], ["Mg", 0.2133, 0.9993, 0.8353], ["Mg", 0.3201, 0.297, 0.9474], ["Mg", 0.2352, 0.0313, 0.4904], ["Mg", 0.6284, 0.6339, 0.9259], ["O", 0.7672, 0.1414, 0.6796], ["Mg", 0.8179, 0.6945, 0.9615], ["O", 0.7033, 0.2494, 0.5133], ["O", 0.983, 0.2003, 0.6615], ["O", 0.0762, 0.3545, 0.6164], ["O", 0.2844, 0.4438, 0.6157], ["O", 0.3962, 0.3035, 0.8187], ["O", 0.1237, 0.1565, 0.572], ["O", 0.5228, 0.5272, 0.5079], ["O", 0.6184, 0.9947, 0.6443], ["Mg", 0.1662, 0.9699, 0.6522], ["O", 0.2884, 0.0157, 0.5446], ["Mg", 0.9507, 0.0134, 0.8354], ["Mg", 0.8452, 0.0547, 0.7524], ["Mg", 0.1308, 0.0071, 0.5575], ["Mg", 0.1519, 0.693, 0.9313], ["Mg", 0.0852, 0.8124, 0.8547], ["O", 0.6567, 0.425, 0.8932], ["O", 0.4052, 0.754, 0.7214], ["Mg", 0.3497, 0.3776, 0.8643], ["Mg", 0.3641, 0.5525, 0.9378], ["O", 0.3972, 0.0087, 0.7274], ["Mg", 0.8955, 0.6479, 0.6518], ["Mg", 0.5657, 0.8568, 0.6626], ["O", 0.9113, 0.9894, 0.8916], ["Mg", 0.7617, 0.0341, 0.8927], ["O", 0.2081, 0.178, 0.4854], ["Mg", 0.9468, 0.6142, 0.726], ["Mg", 0.3078, 0.7907, 0.8213], ["O", 0.6854, 0.3047, 0.6348], ["O", 0.0769, 0.9337, 0.821], ["O", 0.6645, 0.2729, 0.8217], ["O", 0.6504, 0.5165, 0.655], ["Mg", 0.3819, 0.3274, 0.6055], ["Mg", 0.1251, 0.4481, 0.7403], ["O", 0.9361, 0.7616, 0.8606], ["O", 0.9588, 0.1633, 0.7493], ["Mg", 0.094, 0.6576, 0.7839], ["O", 0.102, 0.4054, 0.5251], ["Mg", 0.1274, 0.9114, 0.7678], ["Mg", 0.1348, 0.265, 0.6588], ["O", 0.6736, 0.9823, 0.9365], ["Mg", 0.6455, 0.2917, 0.5774], ["Mg", 0.7004, 0.9156, 0.8031], ["O", 0.1178, 0.9126, 0.6015], ["O", 0.2975, 0.8934, 0.8643], ["O", 0.5867, 0.6465, 0.5767], ["O", 0.7413, 0.7544, 0.9196], ["O", 0.0658, 0.7909, 0.7378], ["Mg", 0.2536, 0.5893, 0.6067], ["Mg", 0.3378, 0.6192, 0.7234], ["O", 0.1909, 0.5948, 0.7449], ["O", 0.0985, 0.8267, 0.9106], ["O", 0.3477, 0.9286, 0.4716], ["O", 0.4266, 0.4689, 0.898], ["Mg", 0.0216, 0.0917, 0.9068], ["O", 0.8739, 0.4372, 0.6566], ["Mg", 0.645, 0.1101, 0.5199], ["O", 0.1107, 0.6142, 0.5827], ["Mg", 0.1324, 0.4413, 0.9107], ["O", 0.4765, 0.7532, 0.6401], ["O", 0.5381, 0.8789, 0.7955], ["O", 0.5482, 0.173, 0.6912], ["Mg", 0.6791, 0.514, 0.8419], ["Mg", 0.7408, 0.3531, 0.7795], ["O", 0.4226, 0.3554, 0.6665], ["O", 0.1723, 0.7183, 0.8268], ["O", 0.0991, 0.3442, 0.8701], ["O", 0.0405, 0.5366, 0.8162], ["O", 0.5947, 0.6665, 0.7696], ["O", 0.1022, 0.5829, 0.8963], ["O", 0.0163, 0.1545, 0.8439], ["Mg", 0.5631, 0.3951, 0.6427], ["Mg", 0.0275, 0.7555, 0.5029], ["O", 0.6386, 0.1355, 0.5809], ["O", 0.9102, 0.6683, 0.7779], ["O", 0.3636, 0.2262, 0.7347], ["O", 0.6351, 0.8613, 0.7123], ["Mg", 0.1461, 0.6922, 0.6974], ["Mg", 0.8223, 0.334, 0.5388], ["Mg", 0.3317, 0.752, 0.6528], ["Mg", 0.8007, 0.0996, 0.5718], ["O", 0.3836, 0.3814, 0.4775], ["Mg", 0.9299, 0.317, 0.7486], ["O", 0.3272, 0.9427, 0.9442], ["O", 0.8036, 0.64, 0.7057], ["Mg", 0.967, 0.8829, 0.6137], ["O", 0.1442, 0.0599, 0.7492], ["Mg", 0.2388, 0.6189, 0.8626], ["O", 0.2895, 0.2993, 0.5576], ["O", 0.7375, 0.7707, 0.816], ["O", 0.2306, 0.8461, 0.6782], ["Mg", 0.2875, 0.2615, 0.7833], ["Mg", 0.6402, 0.1276, 0.8082], ["Mg", 0.8901, 0.0576, 0.6623], ["O", 0.4714, 0.3072, 0.96], ["O", 0.4357, 0.7674, 0.5256], ["Mg", 0.9024, 0.5026, 0.7943], ["Mg", 0.5926, 0.4974, 0.5577], ["O", 0.7501, 0.8387, 0.5675], ["O", 0.2702, 0.4848, 0.8369], ["O", 0.617, 0.6385, 0.8684], ["O", 0.407, 0.1613, 0.6133], ["O", 0.1858, 0.728, 0.5107], ["Mg", 0.8021, 0.4707, 0.9068], ["Mg", 0.9549, 0.2996, 0.8499], ["O", 0.281, 0.159, 0.9663], ["O", 0.2891, 0.5383, 0.5447], ["Mg", 0.731, 0.9106, 0.6154], ["Mg", 0.4809, 0.5716, 0.8623], ["Mg", 0.4489, 0.356, 0.7235], ["Mg", 0.1448, 0.7726, 0.5786], ["O", 0.3034, 0.6792, 0.9136], ["Mg", 0.3178, 0.6848, 0.5378], ["O", 0.5842, 0.3464, 0.7512], ["Mg", 0.29, 0.1475, 0.5746], ["Mg", 0.3264, 0.0977, 0.9171], ["O", 0.5107, 0.3851, 0.5833], ["O", 0.7344, 0.5068, 0.7859], ["Mg", 0.5262, 0.9804, 0.8533], ["O", 0.8558, 0.9546, 0.796], ["Mg", 0.1709, 0.2055, 0.8663], ["O", 0.9995, 0.5926, 0.5094], ["Mg", 0.7483, 0.6595, 0.7709], ["O", 0.8316, 0.561, 0.8626], ["Mg", 0.2097, 0.9235, 0.9102], ["O", 0.125, 0.6463, 0.9841], ["Mg", 0.2723, 0.101, 0.7242], ["Mg", 0.4686, 0.773, 0.5843], ["Mg", 0.8366, 0.2827, 0.665], ["Mg", 0.1462, 0.5661, 0.528], ["O", 0.2446, 0.1439, 0.8194], ["Mg", 0.3983, 0.8158, 0.9089], ["O", 0.975, 0.1788, 0.9496], ["Mg", 0.1542, 0.2547, 0.5276], ["O", 0.3988, 0.6682, 0.8295], ["Mg", 0.5888, 0.6491, 0.6388], ["Mg", 0.5733, 0.5183, 0.765], ["O", 0.2468, 0.4435, 0.9505], ["Mg", 0.3777, 0.418, 0.5327], ["O", 0.7606, 0.5552, 0.953], ["Mg", 0.7735, 0.7066, 0.8662], ["O", 0.6769, 0.018, 0.8451], ["Mg", 0.7311, 0.7044, 0.5873], ["O", 0.6891, 0.7705, 0.6401], ["Mg", 0.716, 0.2929, 0.8732], ["Mg", 0.03, 0.4562, 0.6593], ["O", 0.7629, 0.0121, 0.5262], ["Mg", 0.6856, 0.009, 0.7027], ["Mg", 0.4189, 0.967, 0.7819], ["Mg", 0.9628, 0.6328, 0.5667], ["Mg", 0.8899, 0.8018, 0.806], ["Mg", 0.562, 0.7467, 0.8276], ["O", 0.218, 0.133, 0.6721], ["O", 0.9079, 0.7988, 0.6561], ["O", 0.6829, 0.0978, 0.7542], ["Mg", 0.0831, 0.1665, 0.7876], ["Mg", 0.6755, 0.2305, 0.7177], ["Mg", 0.5413, 0.4195, 0.9313], ["Mg", 0.643, 0.8969, 0.5316], ["Mg", 0.395, 0.1678, 0.8447], ["O", 0.911, 0.8513, 0.4807], ["O", 0.8857, 0.3453, 0.8023], ["O", 0.8602, 0.9992, 0.6099], ["O", 0.8597, 0.3364, 0.8909], ["O", 0.1578, 0.3911, 0.6898], ["O", 0.8602, 0.3389, 0.9805], ["O", 0.5258, 0.844, 0.8763], ["O", 0.6704, 0.7651, 0.4996], ["Mg", 0.8407, 0.2462, 0.9347], ["Mg", 0.1355, 0.4236, 0.8234], ["Mg", 0.7713, 0.4833, 0.6967], ["Mg", 0.8597, 0.8879, 0.5345], ["O", 0.7882, 0.3358, 0.7224], ["O", 0.1722, 0.0648, 0.8938], ["Mg", 0.5844, 0.1187, 0.9273], ["Mg", 0.1771, 0.4045, 0.5795], ["Mg", 0.5344, 0.338, 0.8058], ["Mg", 0.9427, 0.8442, 0.9126], ["Mg", 0.4917, 0.128, 0.7422], ["O", 0.8711, 0.2323, 0.5756]]}, "definitions": "The barrier for holes is the channel's valence edge less the insulator's, and that for electrons is the insulator's conduction edge less the channel's. By our own rule, the glass's valence edge passes over one filled level for every 20 anions, which in oxides usually puts it 0.2 to 0.7 eV under the highest, and with nitrogen can put it further. Its conduction edge passes over up to as many empty levels that are spread over fewer than ten atoms.", "notes_on_the_results": {"caveats": ["The channel has next to no gap in this calculation, and any that the real one has would lower the barrier for electrons."]}, "run_times": ["r²SCAN and HSE06 on the channel's crystal in our DFT code (8 atoms): 296 s on 16 vCPUs (Intel Xeon).", "melt, quench and vibrations of the glass with PET-MAD, 6 runs (132 atoms): 2,167 to 2,276 s each on 4 vCPUs (AMD EPYC).", "r²SCAN relaxation of the glass in our DFT code, 6 runs (132 atoms): 111 to 925 s each on 16 vCPUs (AMD EPYC, Intel Xeon).", "levels of the glass in our DFT code, once with HSE06 and twice with dielectric-dependent PBE0, 6 runs (132 atoms): 323 to 548 s each on 16 vCPUs (AMD EPYC).", "melt and quench of the insulator on the channel with PET-MAD, 10 runs (314 atoms): 749 to 1,890 s each on 16 vCPUs (AMD EPYC, Intel Xeon).", "r²SCAN relaxation of the stack in our DFT code, 10 runs (314 atoms): 381 to 1,408 s each on 16 vCPUs (AMD EPYC, Intel Xeon)."]}